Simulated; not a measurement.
{"formula": "DyPS4", "space_group": "I4_1/acd", "property": "band gap under pressure", "method": {"name": "r²SCAN, from cells of slightly less and more volume with the shape and atoms relaxed, at 0 K", "program": "our DFT code", "known_error": "In our tests of r²SCAN on nine mostly stiff crystals without moments, the gap's dE/d ln V was on average 1.0 eV from the measured one and its dE/dP 7 meV per GPa, though a soft crystal's error per GPa can be many times that; none of those tests used our PAW files with 4f in the core."}, "notes": ["With 4f held in the core, the band edges are those of the other electrons, and the real crystal may have a 4f level between them.", "The remaining notes are on the crystal's structure and ground state.", "Dy is calculated as trivalent, with its 4f electrons held in the core, so their moment and levels are left out. Its PAW file is pslibrary's, regenerated with an added f projector that was set by agreement with VASP.", "The gap in r²SCAN is usually too narrow, but the 4f levels that are left out, above all Pr's and Tb's, can really lie inside a wide gap, and make the real one narrower still."], "values": {"gap_slope_with_pressure_meV_per_GPa": 28.1, "gap_slope_with_log_volume_eV": -1.27, "least_direct_gap_slope_with_log_volume_eV": -1.41, "hydrostatic_bulk_modulus_GPa": 45.2}, "structure": {"origin_choice": 2, "cell": {"a": 10.723, "c": 19.05}, "sites": [["Dy", "8a", 0, 0.25, 0.375], ["Dy", "8b", 0, 0.25, 0.125], ["P", "16e", 0.0376, 0, 0.25], ["S", "32g", 0.0661, 0.0042, 0.8394], ["S", "32g", 0.0878, 0.1134, 0.0033]], "relaxed_in": "r²SCAN", "starting_structure": "a measured one from the Crystallography Open Database"}, "ground_state": {"method": "r²SCAN", "program": "our DFT code", "energy_above_hull_meV_per_atom": 0, "band_gap_eV": 2.57, "magnetic_order_without_4f_moments": "none"}, "notes_on_the_results": {"notes": ["With 2% less and more volume (steps of 0.02 in ln V), and the shape and atoms relaxed, the pressure changes by +0.95 and −0.86 GPa, which is a bulk modulus of 45.2 GPa. Each 1% of volume changes a by 0.39% and c by 0.22%.", "The r²SCAN gap changes by +26 meV when squeezed and by −25 meV when stretched, so dE/d ln V is −1.27 eV and dE/dP is 28.1 meV per GPa.", "The least direct gap changes by +29 meV when squeezed and by −27 meV when stretched, so its dE/d ln V is −1.41 eV and its dE/dP is 31.1 meV per GPa."]}, "run_times": {"this_property": ["Our DFT code, r²SCAN relaxation in a fixed cell, 5 runs (48 atoms, 36 k-points): from 21 s (1 step) to 39 s (4 steps) on 16 vCPUs (AMD EPYC), summing to 2.7 min.", "Our DFT code, r²SCAN single point with band energies, 3 runs (48 atoms, 16 k-points, bands at 13 k-points): 15 to 17 s each on 16 vCPUs, summing to 48 s.", "Together these used 56 vCPU-minutes."]}}